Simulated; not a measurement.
{"material": "TaS₂ on 6H-SiC(0001)", "family": "contacts to silicon carbide", "design": {"semiconductor": "6H-SiC", "face": "(0001)", "contact": "TaS2"}, "name": "TaS₂ on 6H-SiC(0001)", "semiconductor": "6H-SiC", "semiconductor_face": "(0001)", "contact": "TaS2", "contact_structure": "relaxed from COD 9007815", "contact_space_group": "P6_3/mmc", "spin": "none, so any magnetic order is left out", "terminating_element": null, "segregated_element": null, "method": "Periodic cells of alternating semiconductor and contact, each with two interfaces and its own orientation of the contact, which takes the strain. The learned potential PET-MAD chose each cell's endings and arrangement. Our DFT code then relaxed all but the semiconductor's middle in r²SCAN (PAW, 480 eV). A barrier joins r²SCAN's Fermi level to the bulk's HSE06 band edges through the electrostatic potential in that middle, with spin–orbit coupling in the valence edge. It is the named face's, and the interface energy is the mean of that face's and the opposite one's. The interface energy is against the bulk semiconductor and the strained contact, whose strain energy is the learned potential's, at the chemical potentials given, which are in the middle of any range that is left free, and against the pure element for any added atoms. That with no reservoir has each cell at the potentials that favour it least, of those that the two crystals allow. A relaxation has settled once its forces are under 0.12 eV/Å and the next step promises under 0.03 eV, or once they are under 0.35 eV/Å and two steps have gained under 0.03 eV.", "check_against_measurements": {"summary": "This method failed its comparison with measurements on such contacts. Against 8 published barriers of cleanly laid or reacted contacts on bare 6H-SiC, it was 0.39 eV off (root mean square), and 0.18 eV too high on average. Seven more, on oxygen-covered 3C-SiC, were 0.71 eV too low. Over all 15, the difference between two contacts was 0.51 eV off, which is worse than the 0.41 eV of predicting none, and had the right sign in only 12 of 23 pairs that differ by 0.2 eV or more. Most compounds, and interface energies, are unchecked. The calculated gaps are 0.11 to 0.14 eV under the measured ones in Hara's thesis (Kyoto University). So these values are this method's, and aren't known to be a real contact's.", "properties": {}}, "notes": ["on this polar face the barrier is rough, as the potential's slope in the semiconductor's middle is followed in a straight line to the face", "every interface is clean and at 0 K; the search lets the outer 3 to 4 Å of each crystal mix, which for a reactive metal can take up most or all of the contact, as that may be only 11 Å thick", "the search is short and can miss the lowest arrangement, and the barriers have no image lowering or band bending", "the k-mesh is shifted to leave out the zone's centre, so states at a band's very edge aren't sampled; a negative barrier means that the Fermi level lies in the band, and its size is rough", "VASP supplied the band edges' small steps from the k-mesh to the true extrema, and the spin–orbit shift", "the search could add or remove outer atoms, so the element that meets the contact needn't be the one that usually ends this face"], "caution": "Some of these results are doubtful; see the notes after them.", "electron_barrier_eV": -0.15, "hole_barrier_eV": 3.06, "hse06_band_gap_eV": 2.91, "interface_energy_J_per_m2": 1.47, "interface_energy_with_no_reservoir_J_per_m2": 3.03, "values_are": "means over the cells", "cells_without_a_result": 0, "barrier_standard_error_eV": 0.19, "barrier_standard_error_is": "from the 0.27 eV by which such a contact's cells usually scatter", "chemical_potentials_against_the_elements_eV": {"Si": -0.36, "C": -0.36, "Ta": -1.79, "S": -0.89}, "cells": [{"contact_face": "(0001)", "contact_strains_percent": [6.5, 6.5], "area_angstrom2": 32.8, "formula": "C36S18Si39Ta6", "electron_barrier_eV": 0.02, "hole_barrier_eV": 2.89, "interface_energy_J_per_m2": 1.22, "rough_electron_barrier_at_the_opposite_face_eV": 1.72, "k_mesh": [6, 6, 1], "largest_force_eV_per_angstrom": 0.051, "relaxation_settled": true, "thickest_mixed_layer_angstrom": 0.8, "contact_atoms": 24, "contact_atoms_over_3.6_angstrom_from_the_semiconductors": 17, "structure_from_the_learned_potential": {"lattice_angstrom": [[6.153, 0.0, 0.0], [-3.077, 5.329, 0.0], [3.005, -0.227, 41.251]], "species": ["S", "S", "S", "S", "S", "Si", "Si", "S", "C", "C", "C", "C", "Si", "Si", "Si", "Si", "C", "C", "C", "C", "Si", "Si", "Si", "Si", "C", "C", "C", "C", "Si", "Si", "Si", "Si", "C", "C", "C", "C", "Si", "Si", "Si", "Si", "C", "C", "C", "C", "Si", "Si", "Si", "Si", "C", "C", "C", "C", "Si", "Si", "Si", "Si", "C", "C", "C", "C", "Si", "Si", "Si", "Si", "C", "C", "C", "C", "Si", "Si", "Si", "Si", "C", "C", "C", "C", "Si", "Si", "Si", "Si", "S", "S", "S", "Si", "S", "S", "S", "Ta", "Ta", "Ta", "S", "S", "S", "S", "S", "S", "Ta", "Ta", "Ta"], "cartesian_positions_angstrom": [[3.644, 2.908, -16.75], [0.564, 1.136, -16.75], [0.566, 4.686, -16.746], [1.73, 2.553, -13.49], [-1.716, 4.542, -13.374], [1.114, 0.983, -12.211], [2.78, 3.87, -12.21], [4.984, 0.674, -12.112], [1.513, 0.902, -10.416], [3.051, 3.566, -10.417], [4.658, 0.863, -10.342], [0.005, 3.548, -10.304], [3.068, 1.78, -9.827], [-1.495, 4.414, -9.81], [0.014, 1.856, -9.706], [1.475, 4.387, -9.706], [3.081, 1.772, -7.924], [-1.558, 4.451, -7.891], [0.002, 1.767, -7.834], [1.547, 4.442, -7.834], [-0.01, 5.324, -7.25], [-1.54, 2.674, -7.251], [1.542, 2.661, -7.232], [-3.075, 5.326, -7.221], [0.0, -0.001, -5.332], [4.61, 2.666, -5.353], [3.072, 0.003, -5.352], [1.543, 2.661, -5.343], [1.537, 4.441, -4.723], [3.078, 1.775, -4.72], [-1.54, 4.441, -4.721], [-0.001, 1.776, -4.723], [1.538, 4.441, -2.831], [3.077, 1.776, -2.831], [-1.538, 4.441, -2.831], [0.0, 1.776, -2.831], [0.0, 3.553, -2.204], [1.538, 0.888, -2.204], [3.077, 3.553, -2.204], [4.615, 0.888, -2.204], [0.0, 3.553, -0.317], [1.538, 0.888, -0.317], [3.077, 3.553, -0.317], [4.615, 0.888, -0.317], [0.0, 0.0, 0.314], [4.615, 2.664, 0.314], [3.077, 0.0, 0.314], [1.538, 2.664, 0.314], [0.0, 0.0, 2.206], [4.615, 2.664, 2.206], [3.077, 0.0, 2.206], [1.538, 2.664, 2.206], [0.0, 3.553, 2.831], [1.538, 0.888, 2.831], [3.077, 3.553, 2.831], [4.615, 0.888, 2.831], [-0.002, 3.557, 4.73], [1.538, 0.889, 4.731], [3.075, 3.55, 4.731], [4.619, 0.889, 4.73], [1.538, 4.441, 5.337], [3.08, 1.771, 5.34], [-1.545, 4.441, 5.339], [0.002, 1.783, 5.34], [0.01, 1.796, 7.254], [3.088, 1.76, 7.254], [-1.559, 4.442, 7.253], [1.538, 4.442, 7.252], [1.566, 2.665, 7.85], [-0.014, 0.026, 7.85], [-0.014, 5.306, 7.851], [4.615, 2.666, 7.856], [1.614, 2.658, 9.784], [-0.032, 0.072, 9.783], [-0.044, 5.268, 9.785], [4.614, 2.666, 9.779], [1.54, 4.443, 10.329], [3.132, 1.707, 10.382], [0.034, 1.864, 10.382], [-1.629, 4.43, 10.383], [0.415, 2.469, 12.449], [3.454, 1.074, 12.45], [-2.352, 4.462, 12.447], [4.61, 2.667, 13.225], [4.601, 2.673, 15.391], [1.524, 4.45, 15.379], [1.525, 0.896, 15.407], [2.468, 2.67, 16.899], [-0.485, 4.521, 16.901], [5.668, 0.83, 16.9], [1.523, 0.896, 18.417], [4.6, 2.674, 18.257], [1.523, 4.448, 18.404], [0.491, 2.683, 21.522], [-2.582, 4.457, 21.525], [3.571, 0.906, 21.523], [2.545, 2.681, 23.008], [-0.53, 4.459, 23.011], [-0.53, 0.904, 23.01]]}, "structure_relaxed_in_r2scan": {"lattice_angstrom": [[6.153, 0.0, 0.0], [-3.077, 5.329, 0.0], [3.004, -0.245, 41.232]], "species": ["S", "S", "S", "S", "S", "Si", "Si", "S", "C", "C", "C", "C", "Si", "Si", "Si", "Si", "C", "C", "C", "C", "Si", "Si", "Si", "Si", "C", "C", "C", "C", "Si", "Si", "Si", "Si", "C", "C", "C", "C", "Si", "Si", "Si", "Si", "C", "C", "C", "C", "Si", "Si", "Si", "Si", "C", "C", "C", "C", "Si", "Si", "Si", "Si", "C", "C", "C", "C", "Si", "Si", "Si", "Si", "C", "C", "C", "C", "Si", "Si", "Si", "Si", "C", "C", "C", "C", "Si", "Si", "Si", "Si", "S", "S", "S", "Si", "S", "S", "S", "Ta", "Ta", "Ta", "S", "S", "S", "S", "S", "S", "Ta", "Ta", "Ta"], "cartesian_positions_angstrom": [[3.648, 2.924, -16.72], [0.566, 1.15, -16.718], [0.571, 4.703, -16.712], [1.766, 2.529, -13.493], [-1.716, 4.54, -13.372], [1.108, 0.98, -12.21], [2.779, 3.874, -12.21], [4.985, 0.671, -12.119], [1.513, 0.903, -10.417], [3.05, 3.564, -10.417], [4.654, 0.863, -10.335], [0.005, 3.548, -10.32], [3.065, 1.781, -9.83], [-1.498, 4.416, -9.812], [0.012, 1.853, -9.713], [1.476, 4.389, -9.713], [3.079, 1.773, -7.918], [-1.558, 4.451, -7.888], [0.002, 1.766, -7.836], [1.547, 4.443, -7.836], [-0.009, 5.325, -7.256], [-1.54, 2.672, -7.256], [1.541, 2.662, -7.237], [-3.076, 5.327, -7.226], [0.001, -0.001, -5.33], [4.611, 2.665, -5.351], [3.073, 0.002, -5.35], [1.543, 2.661, -5.341], [1.538, 4.441, -4.727], [3.078, 1.775, -4.724], [-1.54, 4.441, -4.725], [-0.001, 1.775, -4.727], [1.538, 4.441, -2.831], [3.077, 1.776, -2.831], [-1.538, 4.441, -2.831], [0.0, 1.776, -2.831], [0.0, 3.553, -2.204], [1.538, 0.888, -2.204], [3.077, 3.553, -2.204], [4.615, 0.888, -2.204], [0.0, 3.553, -0.317], [1.538, 0.888, -0.317], [3.077, 3.553, -0.317], [4.615, 0.888, -0.317], [0.0, 0.0, 0.314], [4.615, 2.664, 0.314], [3.077, 0.0, 0.314], [1.538, 2.664, 0.314], [0.0, 0.0, 2.206], [4.615, 2.664, 2.206], [3.077, 0.0, 2.206], [1.538, 2.664, 2.206], [0.0, 3.553, 2.831], [1.538, 0.888, 2.831], [3.077, 3.553, 2.831], [4.615, 0.888, 2.831], [-0.003, 3.557, 4.728], [1.538, 0.888, 4.729], [3.074, 3.549, 4.728], [4.619, 0.888, 4.728], [1.538, 4.441, 5.344], [3.081, 1.771, 5.344], [-1.546, 4.44, 5.344], [0.002, 1.784, 5.344], [0.007, 1.796, 7.244], [3.087, 1.76, 7.244], [-1.56, 4.441, 7.245], [1.537, 4.442, 7.25], [1.566, 2.661, 7.866], [-0.012, 0.029, 7.866], [-0.02, 5.307, 7.867], [4.614, 2.666, 7.858], [1.609, 2.656, 9.778], [-0.031, 0.07, 9.78], [-0.047, 5.273, 9.78], [4.612, 2.667, 9.77], [1.536, 4.442, 10.385], [3.126, 1.709, 10.389], [0.031, 1.859, 10.388], [-1.627, 4.432, 10.389], [0.416, 2.464, 12.452], [3.453, 1.078, 12.455], [-2.34, 4.471, 12.454], [4.611, 2.671, 13.228], [4.608, 2.675, 15.386], [1.53, 4.448, 15.361], [1.525, 0.897, 15.388], [2.457, 2.669, 16.885], [-0.471, 4.538, 16.883], [5.676, 0.813, 16.885], [1.524, 0.895, 18.389], [4.605, 2.675, 18.2], [1.529, 4.446, 18.377], [0.495, 2.681, 21.531], [-2.578, 4.457, 21.535], [3.575, 0.908, 21.533], [2.543, 2.675, 23.018], [-0.532, 4.45, 23.018], [-0.533, 0.896, 23.02]]}}, {"contact_face": "(0001)", "contact_strains_percent": [4.6, 4.6], "area_angstrom2": 73.8, "formula": "C72S56Si77Ta21", "electron_barrier_eV": -0.33, "hole_barrier_eV": 3.24, "interface_energy_J_per_m2": 1.71, "rough_electron_barrier_at_the_opposite_face_eV": 2.65, "k_mesh": [4, 4, 1], "largest_force_eV_per_angstrom": 0.088, "relaxation_settled": true, "thickest_mixed_layer_angstrom": 0.3, "contact_atoms": 77, "contact_atoms_over_3.6_angstrom_from_the_semiconductors": 63, "structure_from_the_learned_potential": {"lattice_angstrom": [[9.23, 0.0, 0.0], [-4.615, 7.993, 0.0], [-2.909, 2.952, 45.542]], "species": ["S", "S", "S", "S", "S", "S", "S", "S", "S", "S", "S", "S", "S", "Si", "Si", "Si", "Si", "Si", "S", "C", "C", "C", "C", "C", "C", "C", "C", "C", "Si", "Si", "Si", "Si", "Si", "Si", "Si", "Si", "Si", "C", "C", "C", "C", "C", "C", "C", "C", "C", "Si", "Si", "Si", "Si", "Si", "Si", "Si", "Si", "Si", "C", "C", "C", "C", "C", "C", "C", "C", "C", "Si", "Si", "Si", "Si", "Si", "Si", "Si", "Si", "Si", "C", "C", "C", "C", "C", "C", "C", "C", "C", "Si", "Si", "Si", "Si", "Si", "Si", "Si", "Si", "Si", "C", "C", "C", "C", "C", "C", "C", "C", "C", "Si", "Si", "Si", "Si", "Si", "Si", "Si", "Si", "Si", "C", "C", "C", "C", "C", "C", "C", "C", "C", "Si", "Si", "Si", "Si", "Si", "Si", "Si", "Si", "Si", "C", "C", "C", "C", "C", "C", "C", "C", "C", "Si", "Si", "Si", "Si", "Si", "Si", "Si", "Si", "Si", "C", "C", "C", "C", "C", "C", "C", "C", "C", "Si", "Si", "Si", "Si", "Si", "Si", "Si", "Si", "Si", "S", "S", "S", "S", "S", "S", "S", "S", "S", "S", "S", "S", "S", "S", "Ta", "Ta", "Ta", "Ta", "Ta", "Ta", "Ta", "S", "S", "S", "S", "S", "S", "S", "S", "S", "S", "S", "S", "S", "S", "Ta", "Ta", "Ta", "Ta", "Ta", "Ta", "Ta", "S", "S", "S", "S", "S", "S", "S", "S", "S", "S", "S", "S", "S", "S", "Ta", "Ta", "Ta", "Ta", "Ta", "Ta", "Ta"], "cartesian_positions_angstrom": [[7.257, 2.166, -14.26], [-3.954, 7.866, -14.26], [1.33, 3.3, -14.26], [1.981, 6.731, -14.259], [3.961, 1.015, -14.259], [4.621, 4.444, -14.258], [-1.308, 5.587, -14.258], [-0.002, 3.682, -10.828], [4.586, 2.551, -10.847], [2.985, 5.404, -10.841], [1.652, 0.823, -10.827], [7.582, 0.825, -10.829], [-2.974, 5.362, -10.843], [0.002, 1.774, -9.814], [4.609, 4.435, -9.791], [3.317, 1.365, -9.667], [-1.323, 4.827, -9.67], [2.621, 7.104, -9.669], [-0.004, 7.119, -9.515], [-0.002, 1.776, -7.956], [4.612, 4.44, -7.925], [3.111, 1.725, -7.881], [3.016, 7.099, -7.879], [-1.518, 4.494, -7.88], [1.533, 4.436, -7.761], [6.156, 1.775, -7.761], [-3.082, 7.109, -7.759], [-0.002, 7.107, -7.735], [-4.59, 7.971, -7.311], [7.657, 2.65, -7.312], [1.544, 2.697, -7.314], [3.028, 5.292, -7.266], [-3.089, 5.387, -7.266], [4.667, 2.641, -7.266], [-1.612, 7.951, -7.172], [0.067, 5.288, -7.178], [6.152, 0.082, -7.174], [-0.028, 0.01, -5.37], [7.712, 2.683, -5.371], [6.15, 5.308, -5.348], [-1.533, 7.995, -5.297], [1.542, 2.638, -5.373], [-0.007, 5.335, -5.302], [1.536, 7.987, -5.299], [4.596, 2.676, -5.348], [3.093, 5.338, -5.347], [3.078, 7.105, -4.721], [6.157, 1.792, -4.744], [4.614, 4.441, -4.725], [-3.094, 7.101, -4.744], [-0.0, 1.777, -4.742], [-1.541, 4.439, -4.722], [-0.001, 7.105, -4.698], [3.074, 1.779, -4.722], [1.547, 4.429, -4.745], [3.077, 7.105, -2.831], [6.153, 1.776, -2.831], [4.615, 4.441, -2.831], [-3.077, 7.105, -2.831], [0.0, 1.776, -2.831], [-1.538, 4.441, -2.831], [0.0, 7.105, -2.831], [3.077, 1.776, -2.831], [1.538, 4.441, -2.831], [1.538, 6.217, -2.204], [4.615, 0.888, -2.204], [3.077, 3.553, -2.204], [4.615, 6.217, -2.204], [7.692, 0.888, -2.204], [6.153, 3.553, -2.204], [-1.538, 6.217, -2.204], [1.538, 0.888, -2.204], [0.0, 3.553, -2.204], [1.538, 6.217, -0.317], [4.615, 0.888, -0.317], [3.077, 3.553, -0.317], [4.615, 6.217, -0.317], [7.692, 0.888, -0.317], [6.153, 3.553, -0.317], [-1.538, 6.217, -0.317], [1.538, 0.888, -0.317], [0.0, 3.553, -0.317], [0.0, 0.0, 0.314], [7.692, 2.664, 0.314], [6.153, 5.329, 0.314], [-1.538, 7.993, 0.314], [1.538, 2.664, 0.314], [0.0, 5.329, 0.314], [1.538, 7.993, 0.314], [4.615, 2.664, 0.314], [3.077, 5.329, 0.314], [0.0, 0.0, 2.206], [7.692, 2.664, 2.206], [6.153, 5.329, 2.206], [-1.538, 7.993, 2.206], [1.538, 2.664, 2.206], [0.0, 5.329, 2.206], [1.538, 7.993, 2.206], [4.615, 2.664, 2.206], [3.077, 5.329, 2.206], [1.538, 6.217, 2.831], [4.615, 0.888, 2.831], [3.077, 3.553, 2.831], [4.615, 6.217, 2.831], [7.692, 0.888, 2.831], [6.153, 3.553, 2.831], [-1.538, 6.217, 2.831], [1.538, 0.888, 2.831], [0.0, 3.553, 2.831], [1.531, 6.221, 4.726], [4.618, 0.883, 4.728], [3.077, 3.553, 4.729], [4.619, 6.222, 4.728], [7.692, 0.889, 4.708], [6.16, 3.557, 4.726], [-1.538, 6.218, 4.74], [1.539, 0.881, 4.726], [-0.006, 3.554, 4.728], [3.073, 7.112, 5.328], [6.161, 1.776, 5.328], [4.623, 4.446, 5.335], [-3.073, 7.102, 5.367], [-0.004, 1.77, 5.328], [-1.538, 4.446, 5.367], [-0.005, 7.103, 5.368], [3.078, 1.767, 5.335], [1.529, 4.445, 5.335], [-0.006, 1.762, 7.213], [3.065, 7.12, 7.212], [6.17, 1.781, 7.213], [3.078, 1.766, 7.229], [1.527, 4.447, 7.23], [4.624, 4.45, 7.229], [-3.072, 7.1, 7.297], [-0.009, 7.106, 7.298], [-1.535, 4.45, 7.298], [4.628, 2.66, 7.798], [1.526, 2.657, 7.798], [3.074, 5.346, 7.798], [6.153, 0.021, 7.857], [-1.522, 2.656, 7.858], [4.598, 7.985, 7.857], [3.073, 0.013, 7.922], [6.145, 5.322, 7.922], [0.011, 5.328, 7.923], [4.643, 2.652, 9.665], [1.512, 2.65, 9.665], [3.074, 5.362, 9.665], [6.144, 0.05, 9.759], [4.577, 7.963, 9.758], [-1.492, 2.649, 9.761], [6.127, 5.299, 9.923], [3.062, 0.039, 9.924], [0.038, 5.324, 9.927], [3.076, 1.913, 10.335], [4.498, 4.375, 10.335], [1.655, 4.377, 10.336], [0.034, 1.725, 10.362], [6.182, 1.834, 10.364], [3.014, 7.105, 10.365], [0.037, 7.15, 10.454], [-3.131, 7.118, 10.453], [-1.521, 4.39, 10.456], [3.076, 3.555, 12.005], [0.496, 1.407, 12.478], [6.234, 2.377, 12.48], [2.509, 6.871, 12.48], [0.412, 7.31, 12.557], [-3.459, 7.364, 12.554], [-1.578, 3.986, 12.557], [1.059, 3.952, 15.943], [3.697, 1.664, 15.943], [4.359, 5.092, 15.944], [-1.576, 6.234, 15.952], [1.72, 7.38, 15.957], [0.397, 0.521, 15.957], [6.998, 2.806, 15.957], [-3.551, 6.615, 17.461], [-0.259, 7.758, 17.46], [1.723, 2.051, 17.454], [-0.915, 4.336, 17.461], [7.655, 0.908, 17.468], [5.015, 3.193, 17.455], [2.38, 5.473, 17.455], [4.356, 5.094, 18.959], [-1.576, 6.237, 18.967], [0.405, 0.528, 18.965], [6.992, 2.814, 18.965], [1.72, 7.375, 18.965], [3.698, 1.671, 18.958], [1.063, 3.952, 18.959], [3.7, 7.008, 22.108], [2.381, 0.156, 22.108], [-0.256, 2.44, 22.108], [6.337, 4.724, 22.108], [5.677, 1.298, 22.108], [3.04, 3.582, 22.107], [0.403, 5.866, 22.108], [-3.552, 6.626, 23.616], [-0.256, 7.768, 23.616], [1.722, 2.058, 23.616], [-0.915, 4.342, 23.616], [7.656, 0.916, 23.616], [5.019, 3.2, 23.616], [2.382, 5.484, 23.616], [3.701, 7.008, 25.124], [2.382, 0.156, 25.124], [-0.255, 2.44, 25.124], [6.338, 4.724, 25.124], [5.679, 1.298, 25.124], [3.042, 3.582, 25.124], [0.405, 5.865, 25.124], [4.349, 5.11, 28.269], [-1.584, 6.251, 28.269], [0.393, 0.541, 28.272], [6.986, 2.825, 28.269], [1.712, 7.394, 28.269], [3.691, 1.684, 28.272], [1.052, 3.968, 28.272], [-3.559, 6.632, 29.774], [-0.264, 7.775, 29.774], [1.713, 2.067, 29.773], [-0.927, 4.35, 29.774], [7.646, 0.924, 29.775], [5.01, 3.212, 29.774], [2.373, 5.494, 29.774]]}, "structure_relaxed_in_r2scan": {"lattice_angstrom": [[9.23, 0.0, 0.0], [-4.615, 7.993, 0.0], [-2.895, 2.936, 45.604]], "species": ["S", "S", "S", "S", "S", "S", "S", "S", "S", "S", "S", "S", "S", "Si", "Si", "Si", "Si", "Si", "S", "C", "C", "C", "C", "C", "C", "C", "C", "C", "Si", "Si", "Si", "Si", "Si", "Si", "Si", "Si", "Si", "C", "C", "C", "C", "C", "C", "C", "C", "C", "Si", "Si", "Si", "Si", "Si", "Si", "Si", "Si", "Si", "C", "C", "C", "C", "C", "C", "C", "C", "C", "Si", "Si", "Si", "Si", "Si", "Si", "Si", "Si", "Si", "C", "C", "C", "C", "C", "C", "C", "C", "C", "Si", "Si", "Si", "Si", "Si", "Si", "Si", "Si", "Si", "C", "C", "C", "C", "C", "C", "C", "C", "C", "Si", "Si", "Si", "Si", "Si", "Si", "Si", "Si", "Si", "C", "C", "C", "C", "C", "C", "C", "C", "C", "Si", "Si", "Si", "Si", "Si", "Si", "Si", "Si", "Si", "C", "C", "C", "C", "C", "C", "C", "C", "C", "Si", "Si", "Si", "Si", "Si", "Si", "Si", "Si", "Si", "C", "C", "C", "C", "C", "C", "C", "C", "C", "Si", "Si", "Si", "Si", "Si", "Si", "Si", "Si", "Si", "S", "S", "S", "S", "S", "S", "S", "S", "S", "S", "S", "S", "S", "S", "Ta", "Ta", "Ta", "Ta", "Ta", "Ta", "Ta", "S", "S", "S", "S", "S", "S", "S", "S", "S", "S", "S", "S", "S", "S", "Ta", "Ta", "Ta", "Ta", "Ta", "Ta", "Ta", "S", "S", "S", "S", "S", "S", "S", "S", "S", "S", "S", "S", "S", "S", "Ta", "Ta", "Ta", "Ta", "Ta", "Ta", "Ta"], "cartesian_positions_angstrom": [[7.209, 2.174, -14.201], [-3.97, 7.832, -14.264], [1.299, 3.34, -14.241], [1.987, 6.73, -14.262], [3.897, 1.035, -14.246], [4.608, 4.45, -14.242], [-1.277, 5.606, -14.265], [-0.055, 3.669, -10.847], [4.67, 2.54, -10.809], [2.95, 5.337, -10.809], [1.666, 0.877, -10.849], [7.616, 0.774, -10.845], [-2.999, 5.432, -10.812], [-0.002, 1.775, -9.812], [4.62, 4.437, -9.778], [3.315, 1.405, -9.673], [-1.331, 4.848, -9.673], [2.631, 7.074, -9.671], [-0.003, 7.099, -9.537], [0.002, 1.776, -7.961], [4.617, 4.44, -7.919], [3.115, 1.731, -7.89], [3.019, 7.092, -7.889], [-1.517, 4.496, -7.891], [1.539, 4.428, -7.762], [6.164, 1.784, -7.761], [-3.087, 7.113, -7.763], [0.0, 7.105, -7.738], [-4.604, 7.977, -7.312], [7.673, 2.661, -7.311], [1.547, 2.684, -7.311], [3.039, 5.293, -7.264], [-3.086, 5.381, -7.265], [4.662, 2.648, -7.264], [-1.603, 7.957, -7.182], [0.066, 5.292, -7.181], [6.154, 0.076, -7.184], [-0.029, 0.011, -5.373], [7.717, 2.684, -5.371], [6.152, 5.307, -5.346], [-1.532, 7.998, -5.303], [1.542, 2.634, -5.373], [-0.008, 5.333, -5.303], [1.538, 7.985, -5.305], [4.599, 2.677, -5.346], [3.095, 5.338, -5.346], [3.08, 7.106, -4.724], [6.16, 1.791, -4.751], [4.614, 4.441, -4.726], [-3.093, 7.102, -4.751], [0.001, 1.775, -4.742], [-1.539, 4.438, -4.723], [0.0, 7.106, -4.706], [3.075, 1.78, -4.724], [1.548, 4.428, -4.751], [3.077, 7.105, -2.831], [6.153, 1.776, -2.831], [4.615, 4.441, -2.831], [-3.077, 7.105, -2.831], [0.0, 1.776, -2.831], [-1.538, 4.441, -2.831], [0.0, 7.105, -2.831], [3.077, 1.776, -2.831], [1.538, 4.441, -2.831], [1.538, 6.217, -2.204], [4.615, 0.888, -2.204], [3.077, 3.553, -2.204], [4.615, 6.217, -2.204], [7.692, 0.888, -2.204], [6.153, 3.553, -2.204], [-1.538, 6.217, -2.204], [1.538, 0.888, -2.204], [0.0, 3.553, -2.204], [1.538, 6.217, -0.317], [4.615, 0.888, -0.317], [3.077, 3.553, -0.317], [4.615, 6.217, -0.317], [7.692, 0.888, -0.317], [6.153, 3.553, -0.317], [-1.538, 6.217, -0.317], [1.538, 0.888, -0.317], [0.0, 3.553, -0.317], [0.0, 0.0, 0.314], [7.692, 2.664, 0.314], [6.153, 5.329, 0.314], [-1.538, 7.993, 0.314], [1.538, 2.664, 0.314], [0.0, 5.329, 0.314], [1.538, 7.993, 0.314], [4.615, 2.664, 0.314], [3.077, 5.329, 0.314], [0.0, 0.0, 2.206], [7.692, 2.664, 2.206], [6.153, 5.329, 2.206], [-1.538, 7.993, 2.206], [1.538, 2.664, 2.206], [0.0, 5.329, 2.206], [1.538, 7.993, 2.206], [4.615, 2.664, 2.206], [3.077, 5.329, 2.206], [1.538, 6.217, 2.831], [4.615, 0.888, 2.831], [3.077, 3.553, 2.831], [4.615, 6.217, 2.831], [7.692, 0.888, 2.831], [6.153, 3.553, 2.831], [-1.538, 6.217, 2.831], [1.538, 0.888, 2.831], [0.0, 3.553, 2.831], [1.533, 6.223, 4.733], [4.617, 0.886, 4.736], [3.077, 3.552, 4.735], [4.618, 6.221, 4.737], [7.691, 0.888, 4.717], [6.159, 3.555, 4.733], [-1.539, 6.217, 4.746], [1.536, 0.881, 4.734], [-0.006, 3.552, 4.736], [3.073, 7.111, 5.33], [6.16, 1.777, 5.332], [4.622, 4.444, 5.341], [-3.072, 7.101, 5.368], [-0.004, 1.771, 5.331], [-1.538, 4.448, 5.368], [-0.007, 7.103, 5.367], [3.074, 1.768, 5.339], [1.53, 4.447, 5.339], [-0.006, 1.762, 7.215], [3.065, 7.116, 7.214], [6.167, 1.78, 7.214], [3.074, 1.765, 7.236], [1.529, 4.447, 7.237], [4.624, 4.447, 7.238], [-3.074, 7.099, 7.305], [-0.01, 7.106, 7.304], [-1.536, 4.45, 7.306], [4.625, 2.656, 7.811], [1.524, 2.659, 7.812], [3.076, 5.344, 7.814], [6.155, 0.022, 7.86], [-1.524, 2.652, 7.861], [4.593, 7.986, 7.86], [3.072, 0.016, 7.932], [6.14, 5.32, 7.933], [0.015, 5.325, 7.932], [4.642, 2.65, 9.677], [1.509, 2.649, 9.677], [3.075, 5.364, 9.679], [6.142, 0.05, 9.753], [4.576, 7.963, 9.753], [-1.494, 2.652, 9.754], [6.126, 5.301, 9.935], [3.062, 0.037, 9.931], [0.038, 5.323, 9.934], [3.074, 1.907, 10.35], [4.501, 4.374, 10.351], [1.652, 4.378, 10.352], [0.034, 1.721, 10.373], [6.184, 1.838, 10.372], [3.007, 7.105, 10.374], [0.04, 7.149, 10.466], [-3.136, 7.122, 10.467], [-1.523, 4.385, 10.466], [3.077, 3.552, 12.023], [0.475, 1.4, 12.499], [6.239, 2.381, 12.5], [2.507, 6.881, 12.5], [0.434, 7.357, 12.567], [-3.512, 7.362, 12.569], [-1.544, 3.938, 12.568], [1.031, 3.95, 15.78], [3.714, 1.628, 15.842], [4.338, 5.13, 15.811], [-1.58, 6.235, 15.813], [1.76, 7.405, 15.859], [0.432, 0.517, 15.857], [6.968, 2.822, 15.853], [-3.539, 6.574, 17.348], [-0.254, 7.686, 17.348], [1.717, 2.142, 17.34], [-0.896, 4.352, 17.343], [7.683, 0.959, 17.367], [4.961, 3.248, 17.341], [2.328, 5.391, 17.338], [4.336, 5.132, 18.846], [-1.579, 6.238, 18.862], [0.444, 0.521, 18.833], [6.96, 2.828, 18.835], [1.765, 7.393, 18.829], [3.718, 1.63, 18.815], [1.036, 3.952, 18.874], [3.665, 7.002, 22.104], [2.378, 0.147, 22.082], [-0.206, 2.438, 22.064], [6.332, 4.751, 22.108], [5.709, 1.276, 22.072], [3.083, 3.59, 22.085], [0.373, 5.885, 22.108], [-3.548, 6.678, 23.595], [-0.25, 7.844, 23.594], [1.746, 2.075, 23.594], [-0.894, 4.264, 23.594], [7.699, 0.998, 23.595], [5.057, 3.145, 23.594], [2.375, 5.438, 23.594], [3.664, 7.002, 25.085], [2.378, 0.147, 25.105], [-0.206, 2.438, 25.123], [6.331, 4.751, 25.08], [5.709, 1.276, 25.116], [3.082, 3.59, 25.101], [0.372, 5.885, 25.078], [4.316, 5.108, 28.303], [-1.598, 6.281, 28.341], [0.44, 0.544, 28.365], [6.986, 2.778, 28.362], [1.715, 7.388, 28.342], [3.718, 1.668, 28.362], [1.002, 3.981, 28.348], [-3.619, 6.537, 29.849], [-0.26, 7.731, 29.848], [1.73, 2.126, 29.839], [-0.991, 4.376, 29.848], [7.648, 0.859, 29.847], [4.987, 3.3, 29.848], [2.385, 5.462, 29.85]]}}], "notes_on_the_results": {"notes": ["at electron barriers under 0.04 eV the Fermi level is inside r²SCAN's own conduction band, whose electrons may hold the barrier up", "the search could add or remove atoms at the chemical potentials given, as if from a reservoir, and the interface energy includes what that gained; had the two crystals been their only source, with pure elements left over, the same cells would give 3.03 J/m², or less if those elements reacted in turn"]}, "run_times": ["structure search with the learned potential PET-MAD, 2 runs (99 to 226 atoms): 551 to 1,040 s each on 16 vCPUs (AMD EPYC).", "r²SCAN relaxation in our DFT code, 2 runs (99 to 226 atoms): 200 to 760 s each on 16 vCPUs (AMD EPYC, Intel Xeon).", "r²SCAN single point in our DFT code (99 atoms): 219 s on 16 vCPUs (AMD EPYC).", "r²SCAN single point in our DFT code (226 atoms): 652 s on 16 vCPUs (Intel Xeon)."]}